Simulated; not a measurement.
{"reaction": "PH2(tBu) + HF → PH(tBu)F + H2", "what": "Exchange of H in (tert-butyl)phosphine with HF, in the gas", "ligands": {"tBu": "tert-butyl"}, "about": "Each species is calculated as one uncharged molecule in vacuum, in its lowest form found, whatever its form in a real solid, liquid or vapour. Molecules are chosen to fill series, and some have never been made.", "series": ["Exchange of H in PH2(tBu) with a co-reactant, in the gas"], "method": {"program": "Our DFT code, in Gaussian basis sets, with all electrons and scalar relativity (X2C).", "structures": "Shapes, conformers and spins were searched with the learned potential OrbMol-v2. The lowest few of each spin were then relaxed in PBE0-D3(BJ), which also gave the harmonic vibrations. That used x2c-TZVPPall on C and H, and the energies' basis on other atoms.", "energies": "Single points on those structures, each with a search for lower electronic states, in x2c-TZVPPall (quadruple zeta from K on) with added diffuse functions, and with no counterpoise correction. Open shells are unrestricted, and so is a singlet where that lowers it. Each species has the spin that is lowest in ωB97M-V, which is the main method. ωB97M(2) is a double hybrid.", "CCSD(T)": "On restricted Hartree–Fock orbitals, in x2c-TZVPPall, plus MP2's change on going to x2c-QZVPPall with added diffuse functions. Hf to Hg instead have cc-pwCVTZ-PP and cc-pwCVQZ-PP, with core potentials. The valence is correlated, with any shells just under it, and the rest is frozen. It isn't extrapolated to a complete basis.", "ωB97M-V in PySCF": "A repeat in a second code, PySCF, on the same structures, in def2-TZVPPD, which has core potentials beyond Kr and otherwise no relativity.", "thermal_terms": "An ideal gas at 1 bar, of rigid rotors with PBE0-D3(BJ)'s unscaled harmonic vibrations. The entropy of modes under about 100 cm⁻¹ is damped by Grimme's formula. Only one conformer counts, so entropies and free energies of floppy molecules are rough. All the methods share these terms, and the spin–orbit shift.", "charges_and_bond_orders": "Intrinsic charges and spin populations come from our DFT code's own form of intrinsic atomic orbitals, and bond orders are Wiberg–Mayer indices in similar orbitals.", "spin_orbit_coupling": "Only degenerate radicals' first-order lowering is counted, from their PBE0 orbitals, or for a free atom from our DFT code's built-in PBE atom."}, "check_against_measurements": "On 30 measured exchange enthalpies (nearly all the mean, per ligand, of replacing all of a centre's halides, methyls or hydrides with HF or water), ωB97M-V is off by a mean of 5 kJ/mol (11%), and passes the marks that were set beforehand. Its changes between like molecules are 19% off, and 58 of the 58 clear ones have the right sign. The other methods' mean errors are PBE0-D3(BJ) 15% on 32, r²SCAN-D4 10% on 32, ωB97M(2) 9.7%, CCSD(T) 7.6%. Cases that the two ωB97M functionals were probably fitted to don't count for those.", "check_of_the_search": "Of 139 random reactions that were searched again, with 2.5 times the effort and other random starts, 0 of 263 species and 2 of 32 saddles came out over 4 kJ/mol lower. The largest fall in a barrier was 41 kJ/mol (13%). The reaction enthalpies moved by a mean of 0.1 kJ/mol (0.04%). That leaves out 1 whose repeat hadn't ended.", "products_less_reactants": {"enthalpy_at_298_K_kJ_per_mol": {"ωB97M-V": -16.7, "PBE0-D3(BJ)": -5.2, "r²SCAN-D4": -17.3, "ωB97M(2)": -12.5, "CCSD(T)": -8.8, "ωB97M-V in PySCF": -17.0}, "agreement": "The 6 values agree on its sign. They span 12 kJ/mol, or 72% of ωB97M-V's.", "its_parts_kJ_per_mol": {"ωB97M-V electronic energy": -5.7, "spin–orbit shift": 0.0, "PBE0-D3(BJ) zero-point energy": -13.1, "heating to 298 K": 2.1}, "PBE0-D3(BJ)_entropy_at_298_K_J_per_mol_K": -17, "ωB97M-V_Gibbs_energy_at_1_bar_kJ_per_mol": {"298 K": -12, "500 K": -8, "700 K": -5}, "D3(BJ)_dispersion's_part_of_PBE0's_value_kJ_per_mol": -0.7}, "barrier": {"path": "One step, in the reactant's spin, in which one molecule of the co-reactant binds to the centre, and passes a hydrogen to the leaving ligand's donor atom. No other mechanism was searched, and one may be faster. Any complex of the two reactants isn't calculated here. Where a Lewis acid meets a base such as NH3 or H2O, the barrier from their complex can be higher by 100 kJ/mol or more.", "search": "It's the lowest found in 24 tries with the learned potential OrbMol-v2, refined in PBE0-D3(BJ). Only the potential's own saddle, which lies close by, was followed downhill to both sides.", "check_against_measurements": "This kind of step is unchecked, as the check had no such case. A check on 9 measured activation energies (of β-hydride elimination from alkyls of B, Al and Ga, and of the decay of SiH4, Si2H6 and GeH4) missed its marks, as only 5 gave a saddle in PBE0. With ωB97M-V added for such saddles, 9 of the same cases give one, and ωB97M-V is off by a mean of 10 kJ/mol (6.3%), and most on Si2H6, whose saddle lies under its products. Its changes between like molecules are 83% off, and too few are clear for a verdict.", "from_the_separate_reactants_to_the_saddle_without_tunnelling": {"enthalpy_at_298_K_kJ_per_mol": {"ωB97M-V": 232.9, "PBE0-D3(BJ)": 230.3, "r²SCAN-D4": 217.9, "ωB97M(2)": 241.6, "CCSD(T)": 251.5, "ωB97M-V in PySCF": 233.4}, "agreement": "The 6 values agree on its sign. They span 34 kJ/mol, or 14% of ωB97M-V's.", "its_parts_kJ_per_mol": {"ωB97M-V electronic energy": 241.2, "spin–orbit shift": 0.0, "PBE0-D3(BJ) zero-point energy": -3.9, "heating to 298 K": -4.4}, "PBE0-D3(BJ)_entropy_at_298_K_J_per_mol_K": -133, "ωB97M-V_Gibbs_energy_at_1_bar_kJ_per_mol": {"298 K": 273, "500 K": 301, "700 K": 329}, "D3(BJ)_dispersion's_part_of_PBE0's_value_kJ_per_mol": -5.3}, "saddle_in_PBE0-D3(BJ)": {"imaginary_wavenumber_cm⁻¹": 1130, "breaking": [{"bond": "F–H", "length_Å": 1.355, "order": 0.19}, {"bond": "P–H", "length_Å": 1.769, "order": 0.33}], "forming": [{"bond": "H–H", "length_Å": 0.871, "order": 0.52}, {"bond": "P–F", "length_Å": 2.003, "order": 0.31}], "moving_hydrogen's_intrinsic_charge_e": 0.24, "centre's_intrinsic_charge_e": 0.58, "atoms_Å": "P 0.000 0.000 0.000; H 0.630 -0.309 1.623; H 1.231 0.724 0.202; C -0.988 2.438 1.029; C -0.941 1.587 -0.233; C -0.152 2.305 -1.331; C -2.351 1.282 -0.727; H -1.506 3.379 0.818; H -1.529 1.926 1.824; H 0.016 2.681 1.385; H -0.709 3.190 -1.647; H -0.014 1.677 -2.216; H 0.830 2.631 -0.983; H -2.334 0.668 -1.630; H -2.926 0.757 0.032; H -2.860 2.219 -0.969; F -1.464 -0.614 1.222; H -0.204 -0.545 1.715"}}, "rates": {"method": "Transition-state theory for this one path, with no tunnelling or recrossing, for a free precursor molecule in 100 Pa of the co-reactant. It's capped where the step or its reverse would outrun the collisions of hard spheres 5 Å across. Where the two bind by over about 90 kJ/mol, most of the precursor can be held as their complex, and reacts more slowly than this. It's the forward rate alone, in the high-pressure limit, so a small molecule at a reactor's pressure can be far slower, and a surface far faster. The rates aren't checked against measurements, and an error of 10 kJ/mol changes one 8-fold at 300 °C. The methods share their entropies, whose error can be tenfold too, and isn't in the spread.", "200 °C": {"log10_of_the_rate_per_s": {"ωB97M-V": -22.8, "PBE0-D3(BJ)": -22.5, "r²SCAN-D4": -21.1, "ωB97M(2)": -23.7, "CCSD(T)": -24.8}, "spread_across_methods_in_powers_of_ten": 3.7, "in_ωB97M-V": {"set_by": "the saddle", "ΔH_kJ_per_mol": 232, "log10_of_the_prefactor_of_exp(−ΔH/RT)_per_s": 2.9}}, "300 °C": {"log10_of_the_rate_per_s": {"ωB97M-V": -18.3, "PBE0-D3(BJ)": -18.0, "r²SCAN-D4": -16.9, "ωB97M(2)": -19.1, "CCSD(T)": -20.0}, "spread_across_methods_in_powers_of_ten": 3.1, "in_ωB97M-V": {"set_by": "the saddle", "ΔH_kJ_per_mol": 233, "log10_of_the_prefactor_of_exp(−ΔH/RT)_per_s": 2.9}}, "400 °C": {"log10_of_the_rate_per_s": {"ωB97M-V": -15.1, "PBE0-D3(BJ)": -14.9, "r²SCAN-D4": -13.9, "ωB97M(2)": -15.8, "CCSD(T)": -16.5}, "spread_across_methods_in_powers_of_ten": 2.6, "in_ωB97M-V": {"set_by": "the saddle", "ΔH_kJ_per_mol": 233, "log10_of_the_prefactor_of_exp(−ΔH/RT)_per_s": 3.0}}}, "species": [{"species": "PH2(tBu)", "name": "(tert-butyl)phosphine", "formula": "C4H11P", "spin": "singlet", "starts_relaxed": {"by the learned potential": 24, "by DFT, until clearly higher": 1}, "in_PBE0-D3(BJ)": {"bonds_to_the_centre": [{"ligand": "H", "count": 2, "distances_Å": {"P–H": 1.422}, "bond_order": 0.98, "relaxed_force_constant_N_per_m": 327, "ligand's_intrinsic_charge_e": -0.02}, {"ligand": "tBu", "count": 1, "distances_Å": {"P–C": 1.873}, "bond_order": 0.95, "relaxed_force_constant_N_per_m": 247, "ligand's_intrinsic_charge_e": -0.12}], "angles_degrees": {"C–P–H": [97], "H–P–H": [93]}, "centre's_charge_e": {"intrinsic": 0.15, "Bader": 1.43}, "dipole_moment_D": 1.31, "highest_filled_level_eV": -7.04, "orbital_gap_eV": 6.76, "zero_point_energy_kJ_per_mol": 365.6, "entropy_at_298_K_J_per_mol_K": 341, "strongest_harmonic_infrared_bands_[cm⁻¹,km/mol]": [[2382, 55], [2392, 66], [3029, 58], [3105, 68], [3122, 57]], "atoms_Å": "P 0.000 0.000 0.000; H -0.574 -0.154 1.292; H 1.182 0.602 0.512; C -0.849 2.626 0.632; C -0.889 1.579 -0.472; C -0.212 2.119 -1.729; C -2.335 1.204 -0.786; H -1.380 3.530 0.316; H -1.325 2.260 1.544; H 0.177 2.906 0.877; H -0.732 3.017 -2.077; H -0.227 1.387 -2.539; H 0.829 2.390 -1.537; H -2.393 0.454 -1.577; H -2.845 0.808 0.095; H -2.886 2.089 -1.119"}}, {"species": "HF", "name": "hydrogen fluoride", "formula": "HF", "smiles": "F", "spin": "singlet"}, {"species": "PH(tBu)F", "name": "(tert-butyl)fluorophosphine", "formula": "C4H10FP", "spin": "singlet", "starts_relaxed": {"by the learned potential": 24, "by DFT, until clearly higher": 1}, "in_PBE0-D3(BJ)": {"bonds_to_the_centre": [{"ligand": "H", "count": 1, "distances_Å": {"P–H": 1.427}, "bond_order": 0.95, "relaxed_force_constant_N_per_m": 314, "ligand's_intrinsic_charge_e": -0.04}, {"ligand": "tBu", "count": 1, "distances_Å": {"P–C": 1.852}, "bond_order": 0.92, "relaxed_force_constant_N_per_m": 258, "ligand's_intrinsic_charge_e": -0.14}, {"ligand": "F", "count": 1, "distances_Å": {"P–F": 1.617}, "bond_order": 0.69, "relaxed_force_constant_N_per_m": 437, "ligand's_intrinsic_charge_e": -0.53}], "angles_degrees": {"C–P–F": [101], "C–P–H": [95], "F–P–H": [97]}, "centre's_charge_e": {"intrinsic": 0.71, "Bader": 1.77}, "dipole_moment_D": 2.05, "highest_filled_level_eV": -7.08, "orbital_gap_eV": 6.71, "zero_point_energy_kJ_per_mol": 351.0, "entropy_at_298_K_J_per_mol_K": 367, "strongest_harmonic_infrared_bands_[cm⁻¹,km/mol]": [[796, 119], [1391, 21], [2339, 92], [3035, 73], [3110, 73]], "atoms_Å": "P 0.000 0.000 0.000; H -0.872 -1.092 0.289; C -1.660 0.947 2.059; C -1.140 1.296 0.672; C -2.286 1.368 -0.335; C -0.384 2.622 0.704; H -0.842 0.816 2.769; H -2.303 1.750 2.432; H -2.246 0.025 2.043; H -1.929 1.598 -1.342; H -2.982 2.159 -0.043; H -2.849 0.432 -0.375; H -0.006 2.892 -0.284; H 0.463 2.579 1.392; H -1.048 3.422 1.043; F 0.997 -0.212 1.255"}}, {"species": "H2", "name": "hydrogen", "formula": "H2", "smiles": "[H][H]", "spin": "singlet"}], "run_times": ["search over shapes, conformers and spins, with the learned potential OrbMol-v2, 4 runs (2 to 16 atoms): 10 to 29 s each on 4 vCPUs (AMD EPYC).", "PBE0-D3(BJ) relaxations and vibrations, in our DFT code, 3 runs (2 to 16 atoms): 3 to 125 s each on 4 vCPUs (AMD EPYC).", "single points in four functionals, with PBE0's charges and bond orders, in our DFT code, 3 runs (2 to 16 atoms): 9 to 114 s each on 4 vCPUs (AMD EPYC).", "PBE0-D3(BJ) relaxations and vibrations, in our DFT code (16 atoms): 62 s on 8 vCPUs (AMD EPYC).", "single points in four functionals, with PBE0's charges and bond orders, in our DFT code, 2 runs (16 to 18 atoms): 65 to 83 s each on 8 vCPUs (AMD EPYC).", "CCSD(T) in a triple-zeta basis, and MP2 in a quadruple-zeta one, in our DFT code, 3 runs (16 to 18 atoms): 50 to 149 s each on 16 vCPUs (AMD EPYC).", "CCSD(T) in a triple-zeta basis, and MP2 in a quadruple-zeta one, in our DFT code, 2 runs (2 atoms): 3 s each on 4 vCPUs (AMD EPYC).", "search for the saddle point, with the learned potential OrbMol-v2 (18 atoms): 262 s on 4 vCPUs (AMD EPYC).", "PBE0-D3(BJ) saddle search and vibrations, in our DFT code (18 atoms): 88 s on 8 vCPUs (AMD EPYC)."]}